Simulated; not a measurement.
{"formula": "RbNiSbF6", "space_group": "P3", "property": "orbital make-up of the electronic states", "method": {"name": "r²SCAN+U (U = 2.4 eV on Ni), with Löwdin's projections of the states", "program": "our DFT code", "known_error": "In our tests on eleven compounds of Cr to Ni, VASP's U, which acts on other orbitals than our DFT code's, gave the d states 1 to 9 points more of the valence edge, in one made the lowest empty state another band's, and moved the d states' centre up by up to 0.4 eV and the anion's p down by up to 0.6 in the five where those were compared, while another choice of orbitals often changes a share by 10 to 60% of itself."}, "notes": ["Our DFT code projects the states on free atoms' orbitals, made orthogonal by Löwdin's method, and our own script averages over energy, so counts and shares are approximate.", "A shell's centre is the mean energy of the middle 80% of its filled states, over all its element's atoms, and its marks are the means around their 10% and 90% points. Its count includes its share of the bonds, so a formally empty shell has one too.", "What a shell has below the lowest energy that is counted, as in the 2s bands of N, O and F, is left out, so its count can be short.", "Energies are from the valence-band top, and states are counted down to −12 eV, or −17 for Rb 4p and Sb 5s. A shell may have gaps between its marks, so its centre is a mean and needn't be a level. Weight in a distant band can pull a mark far out, and the centre too.", "The U lowers the filled states of the shell that it acts on and raises the empty ones, so these figures depend on its size.", "The shares of the highest filled and the lowest empty state are means over any states that are degenerate with them. Those within 0.3 eV can differ, since a flatter band nearby can outweigh that state.", "The rest of the states lies in shells that aren't named, such as most elements' outer s, or in no orbital, as between the atoms. Most metals' empty p shells aren't projected on, so their neighbours' counts and shares take in part of that weight.", "These states are calculated without spin–orbit coupling, which would split Rb 4p and Sb 5p.", "The remaining notes are on the crystal's structure and ground state.", "In our tests on five chlorides and bromides, the gap in r²SCAN with a U was up to 1.5 eV too narrow. We have tested no fluoride, whose gap may be several eV too narrow.", "r²SCAN+U can choose the wrong magnetic order, or give one to a crystal that really has none."], "caution": "The crystal's structure or ground state is in some doubt; see the notes after the results.", "values": {"filled_shells": {"Rb 4p": {"electrons_per_atom": 6.0, "centre_eV": -8.33, "lower_mark_eV": -8.5, "upper_mark_eV": -7.9}, "Ni 3d": {"electrons_per_atom": 8.1, "centre_eV": -2.36, "lower_mark_eV": -5.3, "upper_mark_eV": -1.0}, "Sb 5s": {"electrons_per_atom": 1.7, "centre_eV": -5.54, "lower_mark_eV": -8.7, "upper_mark_eV": -0.1}, "Sb 5p": {"electrons_per_atom": 1.1, "centre_eV": -4.47, "lower_mark_eV": -5.6, "upper_mark_eV": -0.9}, "F 2p": {"electrons_per_atom": 5.7, "centre_eV": -3.58, "lower_mark_eV": -5.6, "upper_mark_eV": -1.7}}, "shares_within_0.3_eV_of_the_valence_band_top_percent": {"F 2p": 56, "Sb 5s": 26, "Ni 3d": 9, "Sb 5p": 6, "the rest": 2}, "shares_within_0.3_eV_of_the_conduction_band_bottom_percent": {"Ni 3d": 83, "F 2p": 8, "Sb 5p": 5, "the rest": 3}, "shares_of_the_highest_filled_state_percent": {"F 2p": 54, "Sb 5s": 26, "Ni 3d": 13, "Sb 5p": 6, "the rest": 1}, "shares_of_the_lowest_empty_state_percent": {"Ni 3d": 76, "Sb 5p": 12, "F 2p": 6, "Sb 5s": 1, "the rest": 5}, "other_spins_edge_below_the_valence_band_top_eV": 0.06, "other_spins_edge_above_the_conduction_band_bottom_eV": 0.63, "top_and_bottom_have_opposite_spins": false}, "structure": {"cell": {"a": 5.658, "c": 5.545}, "sites": [["Rb", "1a", 0, 0, 0], ["Ni", "1b", "1/3", "2/3", 0.4376], ["Sb", "1c", "2/3", "1/3", 0.5046], ["F", "3d", 0.0677, 0.3429, 0.6157], ["F", "3d", 0.4429, 0.4147, 0.2546]], "relaxed_in": "r²SCAN+U (U = 2.4 eV on Ni)", "starting_structure": "a calculated one from the Alexandria database"}, "ground_state": {"method": "r²SCAN+U", "program": "our DFT code", "energy_above_hull_meV_per_atom": 88, "magnetic_order": "ferromagnetic", "kind_of_order_is_decided_in_this_method": false}, "notes_on_the_results": {"notes": ["The highest energy at which Rb 4p holds most of the states is −8.13 eV, and the next band begins 2.20 eV above that.", "The remaining notes are on the crystal's structure and ground state.", "The magnetic order is undecided, since the lowest states are too close to rank with confidence.", "The gap depends on the order: in r²SCAN+U and on the same k-points, another state, with opposed spins and no net moment, has a gap that is 0.09 eV wider."]}, "run_times": {"this_property": ["Our DFT code, r²SCAN+U single point with density of states (9 atoms, 5×5×5 k-mesh, 1,440-point k-mesh for the density of states, spin-polarised): 27 s on 16 vCPUs (AMD EPYC)."]}}